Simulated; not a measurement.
{"formula": "Sc3Ag2Al", "space_group": "P4/mmm", "property": "relaxed structure and formation energy", "method": {"name": "r²SCAN", "program": "dft", "known_error": "On alloys and other crystals with few anions or none in our tests, it missed measured formation enthalpies by 0.05 eV per atom and volumes by 1.5% on average. Its competing phases and elements may have used any of our builds. Put on one zero, their energies agreed within 0.13 meV per atom in nine of ten, but about one magnetic run in fifty ended in another state."}, "notes": ["A learned potential took the relaxation's first steps, and DFT finished it. No distortion of lower symmetry was looked for, except any that an order of spins or orbitals brings, so the crystal may be unstable against one.", "The hull is built from a list of measured and predicted phases of these elements, in the same method. Most of those were relaxed by a learned potential and then loosely by DFT, which in a few left the potential's cell as it was.", "In our tests the cohesive energies of 22 transition metals missed by 0.4 eV per atom on average, and a compound carries its elements' errors in proportion.", "The states at the Fermi level are averaged over about 0.1 eV.", "A label such as Sc1 counts that element's sites, in the structure's order.", "The formation energy is relative to hcp Sc (ferromagnetic in r²SCAN, unlike the real metal; the moments lower that metal by about 40 meV per Sc atom), fcc Ag and fcc Al."], "values": {"formation_energy_eV_per_atom": -0.345, "energy_above_hull_meV_per_atom": 0, "cohesive_energy_eV_per_atom": 3.91, "band_gap_eV": 0.0, "states_at_fermi_level_per_eV_per_atom": 0.53, "unenhanced_sommerfeld_coefficient_mJ_per_K2_per_mol_of_atoms": 1.25, "density_g_per_cm3": 5.29, "volume_Å3_per_atom": 19.75, "magnetic_order": "none", "dimensions_of_bonding": 3, "is_polar": false, "nearest_neighbours_Å": {"Sc–Ag": 2.91, "Sc–Al": 2.94}, "neighbours": {"Sc1": "8 Ag at 2.99 Å and 6 Sc (4 at 3.39 and 2 at 3.45 Å)", "Sc2": "4 Ag at 2.91 Å, 4 Al at 2.94 Å and 6 Sc (4 at 3.39, 1 at 3.43 and 1 at 3.45 Å)", "Ag": "8 Sc (4 at 2.91 and 4 at 2.99 Å), 1 Al at 3.37 Å and 4 Ag at 3.39 Å", "Al": "8 Sc at 2.94 Å, 2 Ag at 3.37 Å and 4 Al at 3.39 Å"}, "lowest_mixture_of_other_formulas": [{"formula": "Sc5Ag4Al", "space_group": "P4/mmm", "share_of_atoms": 0.556, "formation_energy_eV_per_atom": -0.311, "structure_is_from": "Alexandria"}, {"formula": "Sc2AgAl", "space_group": "P4/mmm", "share_of_atoms": 0.444, "formation_energy_eV_per_atom": -0.373, "structure_is_from": "Alexandria"}], "energy_above_that_mixture_meV_per_atom": -6}, "structure": {"cell": {"a": 3.387, "c": 10.327}, "sites": [["Sc", "1a", 0, 0, 0], ["Sc", "2g", 0, 0, 0.3341], ["Ag", "2h", 0.5, 0.5, 0.1733], ["Al", "1d", 0.5, 0.5, 0.5]], "relaxed_in": "r²SCAN", "before_relaxation": {"source": "a calculated one from the Open Quantum Materials Database", "space_group": "P4/mmm", "cell": {"a": 3.388, "c": 10.375}, "sites": [["Sc", "1a", 0, 0, 0], ["Sc", "2g", 0, 0, 0.3354], ["Ag", "2h", 0.5, 0.5, 0.1723], ["Al", "1d", 0.5, 0.5, 0.5]]}}, "notes_on_the_results": {"notes": ["Another structure of this formula, one built by analogy with a form of Sc₃Zn₂Al, in space group Cmmm, lies 3 meV per atom above the crystal, which counts as a tie, and has nearly the same volume.", "The relaxed crystal is itself among the listed phases, one from OQMD.", "No lower state came from starting with parallel or opposed spins."]}, "run_times": {"relaxation_and_ground_state": ["The learned potential PET-MAD, first guess at the structure, which DFT may not use (6 atoms): 16 s on 4 vCPUs (Intel Xeon).", "r²SCAN single point, 12 runs: from 8 s (6 atoms, 256 k-points, light settings) to 22 s (12 atoms, 128 k-points, spin-polarised, light settings) on 4 vCPUs (AMD EPYC), summing to 2.9 min.", "r²SCAN relaxation (6 atoms, 324 k-points, 4 steps): 16 s on 4 vCPUs (AMD EPYC).", "r²SCAN single point with band energies (6 atoms, 384 k-points, bands at 196 k-points): 13 s on 4 vCPUs (AMD EPYC).", "Together these used 15 vCPU-minutes."]}}